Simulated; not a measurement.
{"formula": "Ba2ZnBi2", "space_group": "Ibam", "property": "surface energy and band edges", "of": {"face": "(1 1 0)", "termination": "Ba, with Bi at 0.69 Å beneath it as cut"}, "method": {"name": "r²SCAN+rVV10 on a slab, with HSE06 for the band edges that are marked so", "program": "dft", "known_error": "In our tests on ten faces, ionisation energies were on average 0.4 eV off in HSE06 and 0.8 in r²SCAN, and up to 1.1 and 1.7 too low (MgO), and seven faces' affinities 0.3 and 0.4 eV off on average, and up to 0.9 and 1.2; the surface energy is untested."}, "notes": ["The cut breaks 10.5 Ba–Bi (3.62 to 3.65 Å) bonds per nm², for the two new faces together.", "The slab is bare and stoichiometric. A learned potential (PET-OMat) chose its cut and starting positions, from which r²SCAN+rVV10 relaxed it, with its middle held. A reconstruction may have been missed.", "The remaining notes are on the crystal's structure and ground state.", "Without spin–orbit coupling, the gap in r²SCAN+rVV10 of a compound of Pb, Bi or Po can be far wider than the real one, as it is in PbTe and Bi₂Te₃.", "With spin–orbit coupling a gap in r²SCAN+rVV10 is usually too narrow, so it needn't be nearer the real one than the gap without."], "caution": "Some of these results are doubtful; see the notes after them.", "structure": {"cell": {"a": 7.299, "b": 14.372, "c": 7.096}, "sites": [["Ba", "8j", 0.207, 0.3647, 0], ["Zn", "4a", 0, 0, 0.25], ["Bi", "8j", 0.2088, 0.1129, 0]], "relaxed_in": "r²SCAN+rVV10", "starting_structure": "a measured one from the Crystallography Open Database", "slab": {"atoms": 30, "thickness_A": 19.5, "surface_cell": {"a": 7.1, "b": 8.81, "gamma": 66.2}}}, "values": {"surface_energy_J_per_m2": 0.53, "ionisation_energy_eV": 2.57, "electron_affinity_eV": 2.21, "ionisation_energy_hse06_eV": 2.61, "electron_affinity_hse06_eV": 2.06, "gap_at_face_eV": 0.36, "tensile_surface_stress_averaged_over_directions_N_per_m": 0.2, "outer_atoms_move_out_from_slab_middle_A": {"Ba": -0.19}}, "ground_state": {"method": "r²SCAN+rVV10", "program": "dft", "energy_above_hull_meV_per_atom": 0, "magnetic_order": "none"}, "notes_on_the_results": {"notes": ["The values leave out spin–orbit coupling, which takes the crystal's gap from 0.36 to 0.00 eV, and can move both band edges. If it inverts the bands, the real face may have states that cross the gap.", "The remaining notes are on the crystal's structure and ground state.", "Spin–orbit coupling takes the ground state's density of states at the Fermi level from 0.00 to 0.07 per eV per atom."]}, "run_times": {"this_property": ["The learned potential PET-OMat, first guess at the structure, which DFT may not use (10 atoms): 9 s on 4 vCPUs (AMD EPYC).", "The learned potential PET-OMat, screening and relaxations of candidate slabs, 3 runs (at most 128 atoms): from 26 s (1 face) to 3.0 min (14 faces) on 16 vCPUs (AMD EPYC), summing to 4.0 min.", "r²SCAN+rVV10 relaxation in a fixed cell, 6 runs (cell with vacuum): from 21 s (20 atoms, 16 k-points, 4 steps) to 49 s (50 atoms, 8 k-points, 4 steps) on 16 vCPUs (AMD EPYC), summing to 3.2 min.", "r²SCAN+rVV10 single point, 6 runs: from 23 s (10 atoms, 96 k-points) to 44 s (20 atoms, 16 k-points, cell with vacuum) on 4 vCPUs (AMD EPYC), summing to 2.9 min.", "r²SCAN+rVV10 single point, 6 runs (cell with vacuum): from 14 s (30 atoms, 16 k-points) to 53 s (50 atoms, 16 k-points) on 16 vCPUs (AMD EPYC), summing to 2.7 min.", "r²SCAN+rVV10 single point with band energies, 3 runs (16 k-points, cell with vacuum): from 38 s (30 atoms, bands at 16 k-points) to 1.9 min (50 atoms, bands at 15 k-points) on 16 vCPUs (AMD EPYC), summing to 3.3 min.", "r²SCAN+rVV10 single point with band energies, 2 runs (10 atoms, 48 k-points, bands at 1 k-point): 10 to 11 s each on 4 vCPUs (AMD EPYC).", "HSE06 single point with band energies (10 atoms, 48 k-points, bands at 2 k-points): 24 s on 16 vCPUs (AMD EPYC).", "HSE06 single point, 3 runs (9 k-points, cell with vacuum): from 51 s (20 atoms) to 3.1 min (30 atoms) on 16 vCPUs (AMD EPYC), summing to 4.8 min.", "Together these used 5.2 vCPU-hours.", "These runs were for 3 cuts of its faces together."]}}